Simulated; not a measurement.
{"film": "amorphous In–Zn oxide (In:Zn = 2:1)", "defect": "one added H", "method": "Plane-wave PAW DFT in VASP 6.6.1, with the potentials In_d, Ga_d_GW, Zn, O and H, at 450 eV, in a periodic amorphous cell of about 72 metal atoms, made self-consistent at the one k-point (¼, ¼, ¼). Each run begins with a rough one in PBEsol, which in a charged cell gives a BRMIX warning, as it starts from neutral atoms. Every run is a single point at a structure that r²SCAN relaxed in our DFT code, in a cell that a learned potential had quenched. A defect's structure is a minimum from a search about one site. It needn't be the lowest there, nor its charge the stable one. The cell has one defect for about 100 O, and a uniform background cancels any charge. Its O are matched to the perfect film's by the least movement, which also names any vacant site, and a distance from the defect is from the nearest of that site and its H. r²SCAN and LAK are meta-GGAs, and HSE06 is a screened hybrid. A quadrupole coupling, as NMR sees it, is C_Q = eQV_zz/h, where V_zz is the largest principal value in size of the electric field gradient at the nucleus, with the atoms at rest and no spin. η is that tensor's asymmetry, from 0 to 1, and near 1 the sign of C_Q means little. Q is 2.85783 for ²H, −25.58 for ¹⁷O, 772 for ¹¹⁵In, 107 for ⁷¹Ga and 122 for ⁶⁷Zn, in mb (Pyykkö, Mol. Phys. 116, 1328, 2018), the last good to 8%. The cores are frozen, so their polarisation is left out. The atoms described are any H, any hydroxyl's O, the nearest metal to any H on metal and, where electrons are trapped, the nearby metal or pair of metals whose spheres gain most s electrons in r²SCAN. Beside an H, those must also match the metals that hold the electrons in our DFT code. If that leaves no O or no metal, the most changed one is added, which is that within 4 Å whose 1s level the defect moves most, up or down. In, Ga and Zn count as bonded to O within 2.65, 2.35 and 2.5 Å, and to H within 2.45, 2.2 and 2.25, and H to O within 1.3.", "film's_making": "The film is modelled by 8 cubic, periodic and stoichiometric cells of 168 atoms, with no surface and no hydrogen of their own. A learned potential cooled each from a melt, at 30 K/ps from 1,900 to 700 K, at no pressure. Most compositions were cooled more slowly, but those like this one then tend to crystallise. r²SCAN relaxed the cells to zero pressure, though a cube keeps a shear stress of about 1 GPa, and aged them: it put a vacancy (neutral, and +2) or a proton at each O, or a hydride beside each metal atom, relaxed, undid that and relaxed again, and kept any form that was over 0.04 eV lower with no O–O or metal–metal bond. A wider search can still find lower ones. A sputtered or ALD film isn't made so, and its structure may differ.", "known_errors": "Against PySCF's r²SCAN with all electrons in 11 small molecules, the gradients at In, Ga and Zn were on average 10 to 12% too small with the usual potentials, and 2 to 4% with semicore ones, which free the next s and p shells. With either they were about 4% too small at O, and 3% too large at H. In four cells of amorphous InGaZnO₄, semicore potentials raised In's by 10%, Ga's by 9% and Zn's by 4%. No value here is corrected for that. In five defects' cells with the usual potentials, a cutoff of 600 eV or four k-points moved an element's in r²SCAN by under 1% on average. No larger cell was tried, and no second code has repeated a film.", "lab_check": "Against seven measured couplings of Zn, Ga and O in crystalline oxides and hydroxides, r²SCAN's median miss was 20%, which misses our bar of 15%, LAK's 20% and HSE06's 18%. r²SCAN's were 20 to 26% too small at three Ga, 43% at the one Zn, and up to 17% too large at three O. With semicore potentials, which we tried afterwards, its median miss was 18%. We found none at In or H, or in a film.", "series": "Quadrupole couplings: added H atoms in amorphous In–Zn oxide (In:Zn = 2:1)", "cell": {"name": "cell 4, site 95", "atoms_with_no_defect": "In48 Zn24 O96", "side_Å": 13.02, "film's_density_g/cm³": 6.48}, "charge": "−1", "hydrogen_is": "a hydroxyl", "atoms_within_4_Å_of_the_defect_or_described_below,_by_their_numbers_in_this_cell,_xyz_in_Å": "H 168: 0.00 0.00 0.00; O 95: -0.29 0.37 0.86; O 155: 0.81 -1.91 -0.24; In 26: 0.17 -1.57 1.77; In 45: -1.86 1.93 0.16; In 14: 1.32 1.83 1.52; O 89: 2.37 0.03 1.87; O 137: -0.96 -0.66 -2.80; O 109: 0.06 3.04 0.32; O 100: -2.94 -0.97 0.45; In 15: 0.06 -2.63 -2.07; In 10: -1.30 1.54 -2.70; O 130: 1.78 1.53 -2.63; O 162: 2.88 2.26 0.06; In 42: 2.74 -2.50 0.53; O 117: -2.50 1.73 2.29; O 159: -1.28 -3.17 1.76; In 12: 1.52 3.25 -1.40; O 87: 3.62 -0.95 -0.91; Zn 68: -3.16 -0.09 2.24; O 167: -2.07 -2.89 -1.66; O 142: 0.05 -1.27 3.77; Zn 62: -2.86 -1.32 -2.44", "about_this_form": ["In r²SCAN this form's highest filled level lies over the conduction edge or within 0.3 eV of it, so in a larger cell the band may take its electrons.", "Its H is bonded as at charge +1, and metals nearby trap the two further electrons. Except in Ga-rich films with no In, such forms nearly always lie over their site's form at +1 in HSE06, even with the Fermi level at the conduction edge."], "nuclei": [{"nucleus": "²H of atom 168", "is": "a hydroxyl's H", "neighbours_(and_how_many_O_each_metal_has)": "nearest O at 0.978 and 2.09 Å; its O has In at 2.19 Å (5 O), In at 2.28 Å (6 O), In at 2.32 Å (5 O)", "C_Q_MHz": {"r²SCAN": 0.263, "LAK": 0.263, "HSE06": 0.265}, "η": {"r²SCAN": 0.04, "LAK": 0.05, "HSE06": 0.04}}, {"nucleus": "¹⁷O of atom 95", "is": "a hydroxyl's O", "neighbours_(and_how_many_O_each_metal_has)": "In at 2.19 Å (5 O), In at 2.28 Å (6 O), In at 2.32 Å (5 O); H at 0.978 Å", "from_the_defect_Å": 0.98, "in_the_perfect_film": "In at 2.08 Å (5 O), In at 2.09 Å (5 O), In at 2.16 Å (6 O)", "moved_from_there_Å": 0.44, "in_the_perfect_film_in_r²SCAN": {"C_Q_MHz": 5.08, "η": 0.67}, "C_Q_MHz": {"r²SCAN": -5.57, "LAK": -5.94, "HSE06": -5.48}, "η": {"r²SCAN": 0.55, "LAK": 0.46, "HSE06": 0.58}}, {"nucleus": "¹¹⁵In of atom 10", "is": "a metal with a share of the trapped electrons", "neighbours": "O at 2.20, 2.22, 2.23 and 2.40 Å; nearest metal In at 2.94 Å", "from_the_defect_Å": 3.37, "in_the_perfect_film": "O at 2.06, 2.13, 2.13, 2.16 and 2.28 Å; nearest metal Zn at 2.99 Å", "moved_from_there_Å": 0.21, "s_electrons_gained_in_r²SCAN": 0.13, "in_the_perfect_film_in_r²SCAN": {"C_Q_MHz": -196, "η": 0.99}, "C_Q_MHz": {"r²SCAN": 215, "LAK": 220, "HSE06": 231}, "η": {"r²SCAN": 0.41, "LAK": 0.53, "HSE06": 0.43}}], "other_atoms_within_4_Å": {"columns": "the atom (and its neighbours), its distance from the defect in Å, C_Q in MHz in the perfect film in r²SCAN, the same here in r²SCAN, LAK and HSE06, and η here in r²SCAN", "rows": ["O 155 (In3) 2.09 5.46 4.71 4.30 5.00 0.79", "In 26 (5 O) 2.38 346 254 253 269 0.94", "In 45 (5 O) 2.69 -144 167 174 181 0.52", "In 14 (6 O) 2.73 172 -174 -173 -184 0.93", "O 89 (In3) 3.02 -1.73 -2.02 -1.82 -2.19 0.68", "O 137 (In3Zn) 3.03 4.32 2.85 2.67 3.05 0.67", "O 109 (In4) 3.06 1.60 0.67 0.63 0.70 0.46", "O 100 (In2Zn, was In2Zn2) 3.13 -1.48 2.80 2.59 2.99 0.82", "In 15 (6 O) 3.34 235 213 210 224 0.49", "O 130 (In3) 3.53 4.46 4.12 3.84 4.33 0.47", "O 162 (In4) 3.67 -1.93 -1.93 -1.80 -2.06 0.52", "In 42 (5 O) 3.75 233 -228 -226 -240 0.93", "O 117 (In3Zn) 3.81 -2.66 -2.19 -2.04 -2.26 0.30", "O 159 (In4) 3.84 0.51 -0.57 -0.62 -0.53 0.60", "In 12 (6 O) 3.85 -187 -178 -176 -185 0.94", "O 87 (In4) 3.85 3.49 3.05 2.81 3.20 0.45", "Zn 68 (4 O) 3.88 18.1 18.7 19.3 19.1 0.77", "O 167 (In3Zn) 3.92 1.67 -0.93 -0.90 -0.96 0.23", "O 142 (In2Zn) 3.98 4.60 4.66 4.30 4.90 0.40", "Zn 62 (4 O, was 5 O) 3.98 -16.7 -30.2 -30.7 -31.6 0.96"]}, "run_times": ["r²SCAN ground state, with core levels and field gradients, in VASP, 2 runs (168 to 169 atoms): 707 to 764 s each on 16 vCPUs (AMD EPYC).", "LAK ground state, with core levels and field gradients, in VASP (169 atoms): 656 s on 16 vCPUs (AMD EPYC).", "HSE06 ground state, with core levels and field gradients, in VASP (169 atoms): 1,874 s on 16 vCPUs (Intel Xeon)."]}